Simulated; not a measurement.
{"formula": "LaCo12B6", "space_group": "R-3m", "property": "Bader charges", "method": {"name": "r²SCAN, with Bader's analysis of the density", "program": "our DFT code", "known_error": "In our tests on over 100 crystals, our DFT code's and VASP's mean charges of an element differed by 0.01 e in the median, and by about 0.3 e at most, in perchlorates, where our DFT code's match a calculation with all the electrons."}, "notes": ["Sites are numbered by element in the order of the structure's list, and are given only where an element's atoms differ by 0.05 e or more.", "A Bader charge is not an oxidation state: in a salt it's usually smaller, and in an alloy it also counts how the atoms share the space.", "Our own script averages the atoms' charges, and gives any maximum of the density on a bond between two like atoms of a non-metal or metalloid to those atoms.", "Electrons between the atoms, as in an electride, count as an atom's unless the density has a maximum there.", "The remaining notes are on the crystal's structure and ground state.", "r²SCAN can give a metal moments that are too large, or that the real one lacks, and can choose the wrong order."], "structure": {"cell": {"a": 9.422, "c": 7.408}, "sites": [["La", "3a", 0, 0, 0], ["Co", "18g", 0.3659, 0, 0.5], ["Co", "18h", 0.092, 0.908, 0.3707], ["B", "18h", 0.1468, 0.8532, 0.6245]], "relaxed_in": "r²SCAN", "starting_structure": "a calculated one from the Materials Project"}, "values": {"mean_charges_e": {"La": 1.64, "Co": 0.06, "B": -0.39}, "charges_of_unlike_sites_e": {"Co1": 0.0, "Co2": 0.12}, "mean_basin_volumes_Å3": {"La": 19.1, "Co": 10.3, "B": 7.9}}, "ground_state": {"method": "r²SCAN", "program": "our DFT code", "energy_above_hull_meV_per_atom": 0, "magnetic_order": "ferromagnetic"}, "run_times": {"this_property": ["Our DFT code, r²SCAN single point with Bader charges (19 atoms, 1,024 k-points, spin-polarised): 93 s on 16 vCPUs (AMD EPYC)."]}}